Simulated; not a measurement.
{"formula": "Pd7Te", "space_group": "Fm-3m", "property": "relaxed structure and formation energy", "method": {"name": "r²SCAN", "program": "dft", "known_error": "On alloys and other crystals with few anions or none in our tests, it missed measured formation enthalpies by 0.05 eV per atom and volumes by 1.5% on average. Its competing phases and elements may have used one too. Put on one zero, their energies agreed within 0.13 meV per atom in nine of ten, but about one magnetic run in fifty ended in another state."}, "notes": ["A learned potential took the relaxation's first steps, and DFT finished it. No distortion of lower symmetry was looked for, except any that an order of spins or orbitals brings, so the crystal may be unstable against one.", "The values with spin–orbit coupling rest on a further run, with no atom moved. All the others leave it out.", "The hull is built from a list of measured and predicted phases of these elements, in the same method. Most of those were relaxed by a learned potential and then loosely by DFT, which in a few left the potential's cell as it was.", "In our tests the cohesive energies of 22 transition metals missed by 0.4 eV per atom on average, and a compound carries its elements' errors in proportion.", "The states at the Fermi level are averaged over about 0.1 eV.", "A label such as Pd1 counts that element's sites, in the structure's order.", "The formation energy is relative to fcc Pd (ferromagnetic in r²SCAN, unlike the real metal; the moments lower it by about 10 meV per atom) and trigonal Te.", "Our list of phases has no other structure of this formula, so none was compared."], "values": {"formation_energy_eV_per_atom": -0.116, "energy_above_hull_meV_per_atom": 40, "cohesive_energy_eV_per_atom": 3.99, "band_gap_eV": 0.0, "states_at_fermi_level_per_eV_per_atom": 1.29, "unenhanced_sommerfeld_coefficient_mJ_per_K2_per_mol_of_atoms": 3.04, "density_g_per_cm3": 11.56, "volume_Å3_per_atom": 15.67, "magnetic_order": "none", "formation_energy_with_spin_orbit_eV_per_atom": -0.112, "band_gap_with_spin_orbit_eV": 0.0, "states_at_fermi_level_with_spin_orbit_per_eV_per_atom": 1.19, "dimensions_of_bonding": 3, "is_polar": false, "nearest_neighbours_Å": {"Pd–Pd": 2.81, "Pd–Te": 2.81}, "neighbours": {"Pd1": "12 Pd at 2.81 Å [cuboctahedron]", "Pd2": "10 Pd at 2.81 Å and 2 Te at 2.81 Å", "Te": "12 Pd at 2.81 Å [TePd₁₂ cuboctahedron]"}, "lowest_mixture_of_other_formulas": [{"formula": "Pd5Te", "space_group": "C2/m", "share_of_atoms": 0.75, "formation_energy_eV_per_atom": -0.208, "structure_is_by_analogy": true}, {"formula": "Pd", "share_of_atoms": 0.25}], "energy_above_that_mixture_meV_per_atom": 40}, "structure": {"cell": {"a": 7.945}, "sites": [["Pd", "4a", 0, 0, 0], ["Pd", "24d", 0, 0.25, 0.25], ["Te", "4b", 0.5, 0.5, 0.5]], "relaxed_in": "r²SCAN", "before_relaxation": {"source": "a calculated one from the Alexandria database", "space_group": "Fm-3m", "cell": {"a": 8.024}, "sites": [["Pd", "4a", 0, 0, 0], ["Pd", "24d", 0, 0.25, 0.25], ["Te", "4b", 0.5, 0.5, 0.5]]}}, "notes_on_the_results": {"notes": ["The relaxed crystal is itself among the listed phases, one from Alexandria.", "No lower state came from starting with parallel or opposed spins. The first, coarse run had moments, which died in the relaxation."]}, "run_times": {"relaxation_and_ground_state": ["The learned potential PET-MAD, first guess at the structure, which DFT may not use (8 atoms): 10 s on 4 vCPUs (Intel Xeon).", "r²SCAN single point, 11 runs (8 atoms): from 5 s (432 k-points, light settings) to 13 s (7×7×7 k-mesh, spin-polarised, light settings) on 4 vCPUs (AMD EPYC), summing to 1.7 min.", "r²SCAN single point (16 atoms, 216 k-points, spin-polarised, light settings): 15 s on 16 vCPUs (AMD EPYC).", "r²SCAN relaxation, 2 runs (8 atoms, 7×7×7 k-mesh, spin-polarised, 4 steps): 14 to 15 s each on 4 vCPUs (AMD EPYC).", "r²SCAN single point with band energies (8 atoms, 7×7×7 k-mesh, bands at 72 k-points): 11 s on 4 vCPUs (AMD EPYC).", "r²SCAN single point with density of states (8 atoms, 5×5×5 k-mesh, 10×10×10 k-mesh for the density of states): 8 s on 4 vCPUs (AMD EPYC).", "r²SCAN+SOC single point with density of states (8 atoms, 5×5×5 k-mesh, 10×10×10 k-mesh for the density of states): 8 s on 16 vCPUs (AMD EPYC).", "Together these used 17 vCPU-minutes."]}}